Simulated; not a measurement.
{"formula": "ScCr2VO6", "space_group": "R3", "property": "refractive index and optical absorption", "method": {"name": "r²SCAN+U by independent particles, moved to HSE06's gap, without excitons, local fields, phonons or spin–orbit coupling", "program": "dft", "known_error": "We have no test on magnets, and in our tests on 54 other crystals with direct gaps over 1.2 eV, it missed the refractive index measured below the gap by 3% on average."}, "notes": ["In a magnet one shift for all transitions is crude, and those within an ion's own shell, which colour many such crystals, are missing.", "The onsets share the error of HSE06's gap. In our tests on 44 magnetic insulators of 3d metals, HSE06 missed the measured gap, mostly an edge of absorption, by 0.7 eV on average, and was usually too wide.", "Coordinates of k are in the reciprocal axes of the conventional cell.", "The remaining notes are on the crystal's structure and ground state.", "In our tests on oxides, the gap in r²SCAN with a U missed measured ones by 0.5 eV on average, and was about as often too wide as too narrow.", "r²SCAN+U can choose the wrong magnetic order, or give one to a crystal that really has none."], "structure": {"cell": {"a": 5.085, "c": 13.76}, "sites": [["Sc", "3a", 0, 0, 0], ["Cr", "3a", 0, 0, 0.2044], ["Cr", "3a", 0, 0, 0.7087], ["V", "3a", 0, 0, 0.5074], ["O", "9b", 0.031, 0.353, 0.7785], ["O", "9b", 0.0475, 0.6888, 0.2761]], "relaxed_in": "r²SCAN+U (U = 1 eV on Cr and 1 eV on V)", "starting_structure": "a calculated one from the Alexandria database"}, "values": {"refractive_index_at_long_wavelengths": 2.19, "electronic_permittivity": 4.8, "refractive_index_at_589_nm": 2.26, "refractive_index_at_589_nm_by_polarisation": {"across c": 2.27, "along c": 2.25}, "birefringence_at_long_wavelengths": 0.023, "birefringence_at_589_nm": 0.022, "abbe_number": 21, "onset_of_direct_absorption_at_1_per_μm_eV": 3.12, "onset_above_band_gap_eV": 0.01, "onset_of_direct_absorption_at_10_per_μm_eV": 3.97, "direct_absorption_at_589_nm_per_μm": 0, "efficiency_of_an_ideal_solar_cell_0.5_μm_thick_by_direct_absorption_percent": 2.2}, "ground_state": {"method": "r²SCAN+U", "program": "dft", "energy_above_hull_meV_per_atom": 32, "magnetic_order": "ferrimagnetic"}, "notes_on_the_results": {"notes": ["Every transition is moved up by 1.53 eV, which makes the least direct gap 3.12 eV, as in HSE06. That is also its band gap, to within 0.02 eV.", "The transition across r²SCAN+U's least direct gap, at a point near k = (0.33, 0.25, 0.81), is weak: its Kane energy 2|p|²/m is 0.03 eV, as a mean over polarisations (0.02 across c and 0.04 along c). No transition at that point up to 3.0 eV higher has a mean Kane energy of 1 eV.", "Up to 10 eV, the mean ε₂, smoothed, has 5 peaks, of which the lowest in energy and the most prominent are 0.42 at 3.3 eV, 2.8 at 4.3 eV, 7.1 at 8.0 eV and 6.5 at 9.2 eV.", "Sunlight (AM1.5G) offers 1.3 mA/cm² above the band gap of 3.11 eV, of which a film 500 nm thick on a mirror, with no reflection at its front, absorbs 0.9. With only the radiative loss of a perfect absorber with that gap, a film's efficiency would be 2.2%."]}, "run_times": {"this_property": ["HSE06 single point with band energies (10 atoms, 4×4×4 k-mesh, bands at 3 k-points, spin-polarised): 46 s on 16 vCPUs (AMD EPYC).", "r²SCAN+U single point with independent-particle optics, 2 runs (10 atoms, 8×8×8 k-mesh, spin-polarised): 45 s (1 k-point for the optics, 34 empty bands) and 9.0 min (46 empty bands) on 16 vCPUs.", "Together these used 2.8 vCPU-hours."]}}